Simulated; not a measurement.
{"formula": "K2CrCl6", "space_group": "Fm-3m", "property": "relaxed structure and formation energy", "method": {"name": "r²SCAN+U+rVV10 (U = 1 eV on Cr)", "program": "dft", "known_error": "On oxides and halides with a U in our tests, it missed measured formation enthalpies by 0.03 eV per atom and volumes by 2% on average. Its competing phases and elements may have used any of our builds. Put on one zero, their energies agreed within 0.13 meV per atom in nine of ten, but about one magnetic run in fifty ended in another state."}, "notes": ["A learned potential took the relaxation's first steps, and DFT finished it. No distortion of lower symmetry was looked for, except any that an order of spins or orbitals brings, so the crystal may be unstable against one.", "The hull is built from a list of measured and predicted phases of these elements, in the same method. Most of those were relaxed by a learned potential and then loosely by DFT, which in a few left the potential's cell as it was.", "The energies of the metals with a U, and of O₂, F₂ and Cl₂, each have a shift that is fitted to measured formation enthalpies.", "The formation energy is relative to bcc K, Cr's fitted energy and Cl₂'s fitted energy.", "Our list of phases has no other structure of this formula, so none was compared.", "r²SCAN+U+rVV10 can choose the wrong magnetic order, or give one to a crystal that really has none."], "caution": "Some of these results are doubtful; see the notes after them.", "values": {"formation_energy_eV_per_atom": -1.618, "energy_above_hull_meV_per_atom": 55, "band_gap_eV": 0.0, "states_at_fermi_level_per_eV_per_atom": 0.12, "unenhanced_sommerfeld_coefficient_mJ_per_K2_per_mol_of_atoms": 0.29, "density_g_per_cm3": 2.59, "volume_Å3_per_atom": 24.4, "magnetic_order": "ferromagnetic", "kind_of_order_is_decided_in_this_method": false, "net_moment_μB_per_formula_unit": 2.0, "dimensions_of_bonding": 3, "is_polar": false, "nearest_neighbours_Å": {"Cr–Cl": 2.29, "K–Cl": 3.39}, "neighbours": {"K": "12 Cl at 3.39 Å [KCl₁₂ cuboctahedron]", "Cr": "6 Cl at 2.29 Å [CrCl₆ octahedron]", "Cl": "1 Cr at 2.29 Å and 4 K at 3.39 Å"}, "lowest_mixture_of_other_formulas": [{"formula": "K3Cr2Cl9", "space_group": "P6_3/mmc", "share_of_atoms": 0.778, "formation_energy_eV_per_atom": -1.809, "structure_is_by_analogy": true}, {"formula": "KCl3", "space_group": "Pnma", "share_of_atoms": 0.222, "formation_energy_eV_per_atom": -1.197, "structure_is_from": "our own calculations"}], "energy_above_that_mixture_meV_per_atom": 55}, "structure": {"cell": {"a": 9.577}, "sites": [["K", "8c", 0.25, 0.25, 0.25], ["Cr", "4a", 0, 0, 0], ["Cl", "24e", 0.2394, 0, 0]], "relaxed_in": "r²SCAN+U+rVV10 (U = 1 eV on Cr)", "before_relaxation": {"source": "a calculated one, made by putting other elements into a structure from the Materials Project or the Crystallography Open Database and relaxing it with the learned potential PET-OMat", "space_group": "Fm-3m", "cell": {"a": 9.868}, "sites": [["K", "8c", 0.25, 0.25, 0.25], ["Cr", "4a", 0, 0, 0], ["Cl", "24e", 0.2337, 0, 0]]}}, "notes_on_the_results": {"notes": ["The states at the Fermi level are averaged over about 0.1 eV. Its bands overlap so little that this average may be what gives it most of them, so they and the Sommerfeld coefficient are only rough.", "The magnetic order is undecided, since the lowest states are too close to rank with confidence.", "The Cr ions lie on a symmetry axis and, by a rough count from the net moment, may have their d level partly filled, and no run started from a Jahn–Teller distortion that alternates from ion to ion. So r²SCAN+U+rVV10 could have missed a gap that needs such a distortion, or an order of the orbitals or charges.", "Occupations of the d shells' natural orbitals, out of 1 for each spin, with U = 1 eV on Cr: Cr, majority 0.98 × 2, 0.49 × 2, 0.39 and minority 0.36 × 2, 0.16, 0.12 × 2.", "The electrons with a U may settle in several states, and this is the lowest that a search found in this cell. The orbitals with a U have less symmetry than the starting structure, and the atoms were free to follow.", "Any gap is under 0.05 eV, as the valence and conduction bands touch or nearly do. They are at most 0.02 eV apart.", "The crystal comes out as a metal with its U, which suits insulators: a U favours moments, and an order of charges or orbitals that would open a gap can be missed."]}, "run_times": {"relaxation_and_ground_state": ["r²SCAN+U+rVV10 single point, 2 runs (9 atoms, 4×4×4 k-mesh, spin-polarised): 29 to 34 s each on 4 vCPUs (Intel Xeon).", "r²SCAN+U+rVV10 search for the lowest filling of the orbitals, 3 runs (9 atoms, 16 k-points, spin-polarised, light settings): 23 s to 5.9 min each on 4 vCPUs (Intel Xeon), summing to 8.1 min.", "r²SCAN+U+rVV10 single point, 16 runs (9 atoms): from 8 s (3×3×3 k-mesh, spin-polarised, light settings) to 35 s (50 k-points, spin-polarised) on 4 vCPUs (Intel Xeon), summing to 4.5 min.", "r²SCAN+U+rVV10 single point, 4 runs (18 atoms, spin-polarised, light settings): from 8 s (54 k-points) to 25 s (32 k-points) on 16 vCPUs (Intel Xeon), summing to 70 s.", "r²SCAN+U+rVV10 relaxation, 6 runs (spin-polarised): from 11 s (9 atoms, 432 k-points, 2 steps) to 51 s (18 atoms, 256 k-points, 3 steps) on 16 vCPUs (Intel Xeon), summing to 2.3 min.", "r²SCAN+U+rVV10 single point with band energies, 3 runs (9 atoms, 8×8×8 k-mesh, spin-polarised): from 13 s (bands at 3 k-points) to 29 s (bands at 360 k-points) on 16 vCPUs (Intel Xeon), summing to 59 s.", "Together these used 2.1 vCPU-hours."]}}